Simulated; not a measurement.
{"formula": "Ba4RhSbO8", "space_group": "Cmmm", "property": "point defect", "of": {"defect": "Rh on Sb's site"}, "method": {"name": "HSE06 supercell at one k-point, with the atoms held where r²SCAN left them after a search in PBEsol, and corrected for its size", "program": "VASP 6.6.1, with our DFT code for the band gap and the permittivities, and pydefect 0.10.1 for the correction"}, "notes": ["Charges from 0 to −4 were calculated, in a supercell of 84 atoms whose images lie 11.5 Å apart. There, at one mean-value k-point, away from Γ, VASP relaxed 21 defect structures with PBEsol, and then, with r²SCAN, the best at each charge that the defect held. A relaxation stops, often at its first step in the second functional, once it is predicted to gain under 4 meV more in the first or 8 meV in the second, and that gain is counted. One that runs out of steps may have up to 50 meV left. The size correction (after Kumagai and Oba) uses a static permittivity of 12.8 to 15.8 by axis.", "Each charge's spin was chosen at a k-point that splits degenerate levels, and in PBEsol unless another came close there, so a higher one may be the true one. Only the nearest neighbours are listed, so longer bonds may be left out."], "caution": "Some of these results are doubtful; see the notes after them.", "values": {"host_band_gap_eV": 1.84, "stable_charges": [0, -1, -2], "further_charges_may_be_stable": true, "transition_levels": [{"charges": "0/-1", "above_valence_band_eV": 0.47, "below_conduction_band_eV": 1.37}, {"charges": "-1/-2", "above_valence_band_eV": 0.99, "below_conduction_band_eV": 0.85}]}, "structure": {"cell": {"a": 5.76, "b": 13.321, "c": 5.76}, "sites": [["Ba", "4i", 0, 0.3535, 0], ["Ba", "4j", 0, 0.144, 0.5], ["Rh", "2a", 0, 0, 0], ["Sb", "2c", 0.5, 0, 0.5], ["O", "4i", 0, 0.158, 0], ["O", "4j", 0, 0.3509, 0.5], ["O", "8o", 0.2535, 0, 0.2576]], "relaxed_in": "r²SCAN", "starting_structure": "a guess, made by putting other elements into another crystal's structure, and relaxing or resizing it with learned potentials"}, "ground_state": {"method": "r²SCAN", "program": "our DFT code", "energy_above_hull_meV_per_atom": 0, "magnetic_order": "none"}, "notes_on_the_results": {"notes": ["VASP then ran HSE06 on three of the defect's structures and on the perfect cell, with the atoms held. Those are the states that were stable in r²SCAN or might become so, with any other spin that lay lowest in PBEsol but that neither of the two could hold, and the hybrid hasn't tested any other charge. The valence-band top is the perfect cell's highest level, moved by r²SCAN's step from its k-point to the true top, and the gap of 1.8 eV is HSE06's by our DFT code. These values leave out spin–orbit coupling, which narrows the ground state's gap by 0.02 eV.", "As the Fermi level rises through the gap, the defect's charge goes from 0 to −1, then −2. (0/−1) lies 0.47 eV above the valence-band top and 1.37 eV below the conduction-band bottom. (−1/−2) lies 0.99 eV above the valence-band top and 0.85 eV below the conduction-band bottom. No positive state was found to be stable in the gap.", "Counting from the valence-band top, the study from r²SCAN's energies, in the same gap, has (0/−1) at 1.22 eV; (−1/−2) at 1.59 eV.", "At a charge of −2, it has 6 O at 2.06 to 2.13 Å, where Sb had 6 O at 1.99 Å. At a charge of −1, with one unpaired electron and 50% of the atoms' spin on one Rh, it has 6 O at 2.03 to 2.08 Å, where Sb had 6 O at 1.99 Å. At a charge of 0, with two unpaired electrons and 34% of the atoms' spin on two Rh, it has 6 O at 2.04 to 2.07 Å, where Sb had 6 O at 1.99 Å.", "At a charge of −1, HSE06 leaves a force of 0.8 eV/Å, net of any in the perfect cell, on an atom, so that state might gain up to some tenths of an eV by relaxing.", "Where Rh has a partly filled d or f shell, its levels are less sure, since its structures and spins come from semilocal functionals, and a hybrid too can misplace such a shell. No run was made at a positive charge, since the search stops where PBEsol shows no level of the defect's own for more holes, so such a state isn't ruled out. Not every starting structure settled in the search for a distortion that traps a hole at a charge of −2, so a lower state at a charge of −1 may have been missed.", "The remaining notes are on the crystal's structure and ground state.", "In our tests on compounds of Rh, Ir, Pd, Pt or Au with oxygen or a halogen, so narrow a gap in r²SCAN was typically 45 to 65% narrower than HSE06's, which may itself be too wide."], "on_the_method": {"known_error": "This sort of defect wasn't checked systematically, but donors' levels deeper than 0.1 eV were 0.3 eV from measured ones on average, and anion vacancies' 0.5 eV."}}, "run_times": {"this_property": ["Our DFT code, r²SCAN single point (14 atoms, 48 k-points): 5 s on 4 vCPUs (AMD EPYC).", "Our DFT code, HSE06 single point with band energies (14 atoms, 90 k-points, bands at 4 k-points): 2.3 min on 16 vCPUs (Intel Xeon).", "Our DFT code, r²SCAN single point with band energies (14 atoms, 90 k-points, bands at 4 k-points): 10 s on 4 vCPUs (AMD EPYC).", "Our DFT code, r²SCAN DFPT Γ-point phonons, permittivity and Born charges with their ground state (14 atoms, 200 k-points, further k-points of its own for the field's response): 98 s on 16 vCPUs (AMD EPYC).", "pydefect, finite-size charge corrections, 20 runs: 1 to 3 s each on 4 vCPUs, summing to 42 s.", "Its runs, timed or not, include those on the perfect crystal, and the semilocal search for the defect's structures."]}}